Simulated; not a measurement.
{"formula": "CsPO3", "space_group": "Pnma", "property": "electric field gradients and quadrupole couplings", "method": {"name": "r²SCAN", "program": "dft", "known_error": "In our tests on 74 crystals, 83 quadrupole couplings of various elements lay typically 10% from the measured ones, and within 25% four times in five, though small ones can be far off."}, "notes": ["The gradients are for atoms at rest. Vzz is the tensor's principal value of largest size. A coupling is the size of eQVzz/h, for the isotope's tabulated quadrupole moment Q (Stone, IAEA, INDC(NDS)-0833, 2021). A site's number counts its element's sites in the structure's order.", "The remaining notes are on the crystal's structure and ground state.", "The gap in r²SCAN is typically 20 to 30% too narrow, by our tests."], "caution": "The crystal's structure or ground state is in some doubt; see the notes after the results.", "values": {"sites": {"Cs": {"Vzz_1e21_V_per_m2": 8.7, "asymmetry": 0.03, "isotope": "133Cs", "quadrupole_coupling_size_MHz": 0.721, "highest_NQR_line_MHz": 0.155}, "P": {"Vzz_1e21_V_per_m2": -8.51, "asymmetry": 0.53}, "O1": {"Vzz_1e21_V_per_m2": 13.6, "asymmetry": 0.5, "Vzz_axis": "at 24° to its shortest bond (to P)", "isotope": "17O", "quadrupole_coupling_size_MHz": 8.41, "highest_NQR_line_MHz": 2.41}, "O2": {"Vzz_1e21_V_per_m2": 7.67, "asymmetry": 0.12, "Vzz_axis": "towards a neighbouring P", "isotope": "17O", "quadrupole_coupling_size_MHz": 4.75, "highest_NQR_line_MHz": 1.42}}}, "structure": {"cell": {"a": 4.588, "b": 6.522, "c": 13.247}, "sites": [["Cs", "4c", 0.2164, 0.25, 0.0969], ["P", "4c", 0.334, 0.25, 0.8219], ["O", "4c", 0.1724, 0.25, 0.7137], ["O", "8d", 0.2212, 0.5531, 0.3753]], "relaxed_in": "r²SCAN", "starting_structure": "a calculated one from the Materials Cloud three-dimensional crystals database, as copied in the data set Massive Atomic Diversity"}, "ground_state": {"method": "r²SCAN", "program": "dft", "energy_above_hull_meV_per_atom": 13, "magnetic_order": "none"}, "notes_on_the_results": {"notes": ["By Löwdin's projections, O1's p orbital along the axis of Vzz holds 1.48 electrons, and the two across it 1.81 each on average; O2's p orbital along the axis of Vzz holds 1.55 electrons, and the two across it 1.75 each on average. These counts move charge from anions to cations, so they compare only between sites with like neighbours, and to about 0.03 electron. In our tests such counts followed large changes of a gradient, but not always those of about 10%.", "The remaining notes are on the crystal's structure and ground state.", "The crystal lies 13 meV per atom above another structure of this formula, one from the Materials Project in space group P2_1/c."]}, "run_times": {"this_property": ["r²SCAN single point with electric field gradients (20 atoms, 96 k-points): 17 s on 4 vCPUs (AMD EPYC).", "r²SCAN single point (20 atoms, 96 k-points): 38 s on 4 vCPUs (AMD EPYC).", "Together these used 3.7 vCPU-minutes."]}}